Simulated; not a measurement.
{"formula": "USbS4", "space_group": "P2/m", "property": "refractive index and optical absorption", "method": {"name": "r²SCAN+rVV10 by independent particles, moved to HSE06's gap, without excitons, local fields, phonons or spin–orbit coupling", "program": "dft", "known_error": "We have no test on magnets, and in our tests on 54 other crystals with direct gaps over 1.2 eV, it missed the refractive index measured below the gap by 3% on average."}, "notes": ["Spin–orbit coupling, which is left out, splits a partly filled f shell, and may change the gap and this spectrum markedly.", "The onsets share the error of HSE06's gap. We have no test on such magnets, and in our tests on four magnetic dioxides of actinides HSE06 missed the measured gap by 0.3 eV on average.", "The remaining notes are on the crystal's structure and ground state.", "A partly filled 5f shell has several states in r²SCAN, and a calculation can end in one that is up to 0.1 eV per atom above the lowest, with another gap and another ranking of the magnetic orders.", "The ground state's moments on uranium are the spins alone, without the orbital moments that spin–orbit coupling brings. The real moments on uranium, and their order, may be quite different, or they may vanish.", "r²SCAN puts the filled 5f levels of uranium too high and the empty ones too low, so the real gap may be much wider than r²SCAN's.", "With spin–orbit coupling a gap in r²SCAN+rVV10 is usually too narrow, so it needn't be nearer the real one than the gap without.", "r²SCAN+rVV10 can choose the wrong magnetic order, or give one to a crystal that really has none."], "caution": "Some of these results are doubtful; see the notes after them.", "values": {"refractive_index_at_long_wavelengths": 2.93, "electronic_permittivity": 8.6, "refractive_index_at_589_nm": 3.35, "refractive_index_at_589_nm_by_polarisation": {"along a": 2.73, "along b": 3.49, "along c": 3.75}, "birefringence_at_long_wavelengths": 0.681, "birefringence_at_589_nm": 1.023, "abbe_number": null, "onset_of_direct_absorption_at_1_per_μm_eV": 1.79, "onset_above_band_gap_eV": 0.2, "onset_of_direct_absorption_at_10_per_μm_eV": 2.47, "direct_absorption_at_589_nm_per_μm": 3.2, "efficiency_of_an_ideal_solar_cell_0.5_μm_thick_by_direct_absorption_percent": 23.7}, "structure": {"cell": {"a": 5.767, "b": 3.973, "c": 6.85, "beta": 90.55}, "sites": [["U", "1a", 0, 0, 0], ["Sb", "1f", 0, 0.5, 0.5], ["S", "2m", 0.2433, 0, 0.3187], ["S", "2n", 0.241, 0.5, 0.8435]], "relaxed_in": "r²SCAN+rVV10", "starting_structure": "a calculated one from the Alexandria database"}, "ground_state": {"method": "r²SCAN+rVV10", "program": "dft", "energy_above_hull_meV_per_atom": 75, "magnetic_order": "antiferromagnetic"}, "notes_on_the_results": {"notes": ["Every transition is moved up by 0.73 eV, which makes the least direct gap 1.72 eV, as in HSE06. The band gap in HSE06 is 1.59 eV, and without phonons nothing is absorbed between the two.", "The transition across r²SCAN+rVV10's least direct gap is weak: its Kane energy 2|p|²/m is 0.02 eV, as a mean over polarisations. The first transition at that point whose mean Kane energy is 1 eV or more lies 2.31 eV higher.", "Some polarisation reaches 1 per μm at 1.75 eV, and at 1.88 eV all of them do, a spread of 0.14 eV. The first polarisation lies along b and the last at 29° from a, 90° apart.", "Up to 9 eV, the mean ε₂, smoothed by 0.1 eV, has peaks of 15 at 4.2 eV and 12 at 5.2 eV.", "Light of 589 nm lies above the direct gap, so the index there is the real part of a complex one, which we haven't tested and which can change fast with the wavelength. The mean index rises by 0.2347 from 656 to 486 nm, for an Abbe number of 10.0, which doesn't count, since the crystal absorbs at or near those wavelengths.", "Sunlight (AM1.5G) offers 25.8 mA/cm² above the band gap of 1.59 eV, of which a film 500 nm thick on a mirror, with no reflection at its front, absorbs 20.1 by direct transitions. With only the radiative loss of a perfect absorber with that gap, a film's efficiency would be 23.7%.", "In a magnet one shift for all transitions is crude, and those within an ion's own shell, which colour many such crystals, are missing. Local fields would lower the index and the absorption most for light polarised perpendicular to its layers. In our tests on four layered semiconductors, that index less the one within the layers was 0.2 to 0.6 too high, so a large birefringence may be half the real one, and a small one many times too small or of the wrong sign. With uranium, spin–orbit coupling could lower the edge by anything from almost nothing to about 1.2 eV, and no value from this spectrum is corrected for that. If p, d or f levels of uranium and Sb form a band edge, spin–orbit coupling mixes them, which can brighten a weak or forbidden transition, though not one that parity forbids, and can shrink the spread between polarisations. r²SCAN+rVV10 misplaces the f levels of uranium, so the transitions from or to them are unreliable."]}, "run_times": {"this_property": ["HSE06 single point with band energies, 2 runs (12 atoms, 36 k-points, bands at 6 k-points, spin-polarised): 8.3 to 10 min each on 16 vCPUs (Intel Xeon).", "PBEsol+U single point, 2 runs (12 atoms, 9 k-points, spin-polarised): 18 to 21 s each on 4 vCPUs (Intel Xeon).", "PBEsol+U search for the lowest filling of the orbitals (12 atoms, 9 k-points, spin-polarised, light settings): 13 s on 4 vCPUs (Intel Xeon).", "r²SCAN+rVV10 single point with independent-particle optics, 2 runs (12 atoms, 120 k-points, spin-polarised): 29 s (1 k-point for the optics, 43 empty bands) and 17 min (81 empty bands, k·p interpolation between the k-points) on 16 vCPUs (Intel Xeon).", "Together these used 9.7 vCPU-hours."]}}